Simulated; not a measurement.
{"formula": "MnPSe3", "space_group": "R-3", "property": "relaxed structure and ground state", "method": {"name": "optB88-vdW", "program": "VASP 6.6.1", "in_general": "The crystal is relaxed with density functional theory in VASP, a plane-wave PAW code, using optB88-vdW, a nonlocal van der Waals functional, with spin. DFT starts from a learned potential's guess (PET-MAD or PET-OMat) where that lies near the starting structure, and from the starting structure too where the guess goes far. A few collinear magnetic orders are tried wherever a moment survives, and the relaxation keeps the starting symmetry unless such an order lowers it. All this is at 0 K, for perfectly ordered crystals, without zero-point energy, spin–orbit coupling or a Hubbard U. VASP gives the energies, forces and stresses, and our own optimiser moves the atoms and the cell, with the stress corrected for the finite cutoff.", "caveats": ["This functional's exchange is a GGA's, which makes a magnetic insulator's gap far too narrow, or closes it. In our test rev-vdW-DF2 gave NiCl₂ 1.0 eV, where HSE06 gave 4.2."]}, "notes": ["This functional's exchange is a GGA's, which makes a magnetic insulator's gap far too narrow, or closes it. In our test rev-vdW-DF2 gave NiCl₂ 1.0 eV, where HSE06 gave 4.2."], "values": {"volume_Å3_per_atom": 23.55, "density_g_per_cm3": 4.55, "formation_energy_eV_per_atom": -0.255, "band_gap_eV": 0.84, "least_direct_gap_eV": 1.0, "magnetic_order": "antiferromagnetic", "net_spin_moment_μB_per_formula_unit": 0.0, "largest_atomic_spin_moment_μB": 4.18}, "structure": {"cell": {"a": 6.393, "c": 19.96}, "sites": [["Mn", "6c", 0, 0, 0.1674], ["P", "6c", 0, 0, 0.4437], ["Se", "18f", -0.0058, 0.3301, 0.2517]], "relaxed_in": "optB88-vdW", "starting_structure": "a calculated one from the Materials Project", "before_relaxation": {"space_group": "R-3", "cell": {"a": 6.4, "c": 20.716}, "sites": [["Mn", "6c", 0, 0, 0.1676], ["P", "6c", 0, 0, 0.4464], ["Se", "18f", 0.0017, 0.3378, 0.2488]]}}, "notes_on_the_results": {"notes": ["Relaxed MnPSe₃: space group R-3, 10 atoms in the primitive cell, 23.55 Å³ per atom, 4.55 g/cm³", "Neighbours: Mn has 6 Se at 2.71 Å [MnSe₆ octahedron, angles 84 to 96°]. P has 3 Se at 2.23 Å and 1 P at 2.25 Å. Se has 1 P at 2.23 Å and 2 Mn at 2.71 Å. The shortest Mn–Mn distance is 3.69 Å.", "The strongest bonds, judged by their lengths, form layers, and the shortest contact between those is Se–Se at 3.88 Å.", "Formation energy: −0.255 eV per atom, from antiferromagnetic γ-Mn (space group I4/mmm, not its usual form), black P (space group Cmce; measured enthalpies usually start from red P or else from white P, which lies higher) and trigonal Se (space group P3_121).", "Magnetism: antiferromagnetic, with no net moment. Spins are opposed in all of the Mn–Mn pairs at 3.69 Å. The spins form alternating (101) layers, 1.8 to 3.5 Å apart. The moments within atomic spheres, whose radii are about 0.4 of each atom's shortest bond and so grow with it, are Mn ±4.18 μB.", "This is the lowest state found from eight collinear starts. On the structure relaxed from parallel spins, rougher runs with fewer k-points give the states these energies in meV per Mn, by the share of Mn–Mn pairs that are opposed: this order (all at 3.69 Å and all at 6.71 Å), −84; all at 3.69 Å and none at 6.71 Å, −82; 1/3 at 3.69 Å and all at 6.71 Å, −55; 1/3 at 3.69 Å and none at 6.71 Å, −55; parallel, 0. With each relaxed and with the full k-points, this state lies 81 meV per Mn below parallel spins. The list leaves out further states, from −49 up. In the list, the state at 0 is a metal.", "Band gap (optB88-vdW): 0.84 eV, indirect, from a point near k = (0.27, −0.14, 0.22) to a point near k = (0.35, 0.3, 0.06). The least direct gap is 1.00 eV, at a point near k = (0.57, −0.26, 0.72). Here k is in the reciprocal axes of the conventional cell."]}, "run_times": {"this_calculation": ["VASP, optB88-vdW single point, 4 runs (10 atoms, spin-polarised, light settings): from 67 s (25 k-points) to 2.4 min (100 k-points) on 16 vCPUs (AMD EPYC), summing to 7.9 min.", "VASP, optB88-vdW single point, 6 runs (20 atoms, spin-polarised, light settings): from 1.7 min (50 k-points) to 7.4 min (64 k-points) on 32 vCPUs, summing to 26 min.", "The learned potential PET-OMat, finite-difference Hessian to precondition DFT's relaxation, 5 runs (10 atoms): 8 to 10 s each on 4 vCPUs (AMD EPYC), summing to 43 s.", "VASP, optB88-vdW relaxation, 5 runs (10 atoms, spin-polarised): from 4.0 min (50 k-points, 4 steps) to 8.6 min (50 k-points, 7 steps) on 16 vCPUs, summing to 35 min.", "VASP, optB88-vdW single point with band energies (10 atoms, 98 k-points, bands at 174 k-points, spin-polarised): 6.7 min on 16 vCPUs (AMD EPYC).", "Together these used 27 vCPU-hours."]}}